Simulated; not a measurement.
{"formula": "K3Tl3NiF8", "space_group": "R-3m", "property": "magnetic ground state among collinear orders", "method": {"name": "r²SCAN+U (U = 2.4 eV on Ni)", "program": "dft", "known_error": "On oxides and halides with a U in our tests, it told rightly whether a magnet has a net moment or is an antiferromagnet in 158 of 184, missed measured ordered moments by 0.3 μB on average, and gave an order to 10 of 11 that really have none. Its competing phases and elements may have used any of our builds. Put on one zero, their energies agreed within 0.13 meV per atom in nine of ten, but about one magnetic run in fifty ended in another state."}, "notes": ["The moments are spins alone, and a site's is that within a sphere whose radius is about 0.4 of its atom's shortest bond.", "The values with spin–orbit coupling rest on a further run, with no atom moved and the spins started along c. All the others leave it out.", "In our tests on five chlorides and bromides, the gap in r²SCAN with a U was up to 1.5 eV too narrow. We have tested no fluoride, whose gap may be several eV too narrow.", "With spin–orbit coupling a gap in r²SCAN+U is usually too narrow, so it needn't be nearer the real one than the gap without."], "caution": "Some of these results are doubtful; see the notes after them.", "structure": {"cell": {"a": 7.41, "c": 18.863}, "sites": [["K", "9d", 0.5, 0, 0.5], ["Tl", "9e", 0.5, 0, 0], ["Ni", "3b", 0, 0, 0.5], ["F", "6c", 0, 0, 0.2436], ["F", "18h", 0.1313, 0.8687, 0.5621]], "relaxed_in": "r²SCAN+U (U = 2.4 eV on Ni)", "starting_structure": "a calculated one from the Alexandria database"}, "values": {"magnetic_order": "ferromagnetic", "kind_of_order_is_decided_in_this_method": false, "net_moment_μB_per_formula_unit": 2.0, "magnetisation_T": 0.078, "site_moments_μB": {"Ni": 1.76}, "with_spin_orbit": {"sizes_of_spin_moments_μB": {"Ni": 1.76}, "net_spin_moment_μB_per_formula_unit": 2.0}, "without_it_on_the_same_k_points": {"sizes_of_spin_moments_μB": {"Ni": 1.76}, "net_spin_moment_μB_per_formula_unit": 2.0}, "list_of_orders": [{"order": "spins opposed in none of the Ni–Ni pairs at 7.41 Å and all at 7.61 Å", "energy_meV_per_magnetic_atom": -0.1}, {"order": "spins opposed in 2/3 of the Ni–Ni pairs at 7.41 Å and 2/3 at 7.61 Å", "energy_meV_per_magnetic_atom": -0.1}, {"order": "spins opposed in 2/3 of the Ni–Ni pairs at 7.41 Å and 1/3 at 7.61 Å", "energy_meV_per_magnetic_atom": 0.0}, {"order": "parallel spins", "energy_meV_per_magnetic_atom": 0}]}, "ground_state": {"method": "r²SCAN+U", "program": "dft", "energy_above_hull_meV_per_atom": 65}, "notes_on_the_results": {"notes": ["By their coarse meshes of k-points, the list's energies can be several meV off.", "The magnetic order is undecided, since the lowest states are too close to rank with confidence. One of them has opposed spins and no net moment, and the values are for another. The spins lie 7.4 Å or more apart and hardly couple, so they would be paramagnetic at all but the lowest temperatures.", "No state is clearly lower than this one, of those found from five collinear starts. The list's distances and energies, per Ni, are from rougher runs with fewer k-points, on the structure relaxed from parallel spins. With the full k-points, and relaxed only where that promised a gain, the best other state lies 0.1 meV per Ni lower. That is so slight that parallel spins are shown by convention. The gap depends on the order: in r²SCAN+U and on the same k-points, another state, with opposed spins and no net moment, has a gap that is 0.13 eV wider. The list leaves out the state without moments, which lies at +3077."]}}